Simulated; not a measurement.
{"formula": "YPtSb", "space_group": "F-43m", "property": "an insulator's gap by self-consistent GW, the same whatever the starting functional", "method": {"name": "QSGW, starting from the crystal as relaxed in r²SCAN", "program": "VASP 6.6.1; our DFT code", "as_run": ["QSGW, by VASP on top of our DFT code's G₀W₀, on the structure that r²SCAN relaxed in our DFT code, without spin–orbit coupling or phonons. Starting from HSE06, the levels and orbitals are iterated in both G and the screening."], "by_quantity": ["band gap, least direct gap: QSGW"], "in_general": "Quasiparticle self-consistent GW iterates the levels and orbitals until they reproduce themselves, so it doesn't depend on the starting functional. Its screening lacks the attraction between electrons and holes and is too weak, so its gaps were 0.55 eV wider than measured ones on average over 154 crystals (Großmann and colleagues, 2025). Spin–orbit coupling and phonons, which both narrow gaps, are left out. Our DFT code calculates the first step and VASP the further cycles. Our own scripts extrapolate the first step in plane waves and k-points, add the cycles' change, corrected for their coarse mesh, and interpolate onto denser bands."}, "notes": ["QSGW, by VASP on top of our DFT code's G₀W₀, on the structure that r²SCAN relaxed in our DFT code, without spin–orbit coupling or phonons. Starting from HSE06, the levels and orbitals are iterated in both G and the screening."], "structure": {"cell": {"a": 6.585}, "sites": [["Y", "4a", 0, 0, 0], ["Pt", "4c", 0.25, 0.25, 0.25], ["Sb", "4b", 0.5, 0.5, 0.5]], "relaxed_in": "r²SCAN", "starting_structure": "a measured one from the Crystallography Open Database"}, "values": {"band_gap_by_QSGW_in_eV": 0.67, "least_direct_gap_by_QSGW_in_eV": 0.67}, "notes_on_the_results": {"notes": ["Band gap by QSGW: 0.67 eV, direct, at Γ.", "Between the two edge states HSE06 gives a gap of 0.79 eV, one step of GW from it gives 0.72 and QSGW gives 0.67.", "Convergence: the first step is our DFT code's, extrapolated in its k-mesh and basis, with a remainder that is fitted to higher cutoffs in small cells. What the cycles add to it is VASP's, on 27 k-points with the screening cut off at 100 eV. A cutoff of 180 eV with more empty bands iterated, on a coarser mesh, changes what the cycles add by −0.01 eV, which is included. The numerical error is about ±0.10 eV, its largest part from the first step's extrapolations.", "Spin–orbit coupling narrows r²SCAN's gap by 0.20 eV, which isn't included."], "on_the_method": {"caveats": ["The numerical error is about ±0.10 eV, its largest part from the first step's extrapolations."], "uncertainty_of_the_calculation": {"band gap": "0.1 eV"}}}, "run_times": {"this_calculation": ["Our DFT code, G₀W₀@HSE06 quasiparticle energies with their ground state, 3 runs (3 atoms, 184 bands, 100 eV screening cutoff): from 11 s (2×2×2 k-mesh) to 69 s (6×6×6 k-mesh) on 4 vCPUs (Intel Xeon), summing to 1.8 min.", "Our DFT code, G₀W₀@HSE06 quasiparticle energies with their ground state, 3 runs (3 atoms, 2×2×2 k-mesh): from 6 s (704 bands, 260 eV screening cutoff) to 21 s (368 bands, 165 eV screening cutoff) on 16 vCPUs, summing to 44 s.", "Our DFT code, r²SCAN single point with band energies, 2 runs (3 atoms): 4 s (7×7×7 k-mesh, bands at 13 k-points) and 4 s (6×6×6 k-mesh, bands at 7 k-points) on 4 vCPUs (Intel Xeon).", "Our DFT code, r²SCAN+SOC single point with band energies, 2 runs (3 atoms, 6×6×6 k-mesh): 7 s (bands at 7 k-points) and 9 s (with a search for the band edges over many further k-points) on 4 vCPUs (Intel Xeon)."]}}